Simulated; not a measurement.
{"formula": "C8H18MnN16O6", "space_group": "P-1", "property": "magnetic ordering temperature, exchange couplings and magnons", "method": {"name": "r²SCAN+rVV10 fit to collinear orders' energies, with a classical Monte Carlo", "program": "The DFT code and UppASD 6.0.2", "known_error": "On insulators in our tests, it came within a quarter of the measured ordering temperature for 8 of 17, and was mostly too high."}, "notes": ["These values belong to the calculated collinear order, which may well not be the real one, and another order would have others.", "The couplings are from the energies of collinear orders, with the relaxed crystal held. 14 runs were made, in cells of up to 98 atoms. The k-meshes have 12 to 16 points.", "The model leaves out anisotropy, which can hold a collinear order against a small gain.", "The Curie–Weiss temperature is much rougher than an ordering temperature, and can have the wrong sign where couplings compete.", "A coupling's neighbours are the number of such pairs that an atom of its first site has, on average.", "With the same couplings, quantum spins S would have mean-field and Curie–Weiss temperatures (S + 1)/S times as large as these classical ones.", "For Cr, Mn, Fe and Ni, r²SCAN's couplings are about 1.2 to 2.2 times too strong (judging by Alaei et al., arXiv:2504.15764). Classical spins order too low, which partly hides that in the temperature.", "The remaining notes are on the crystal's structure and ground state.", "Without a U, the gap in r²SCAN+rVV10 of a compound with moments on an open d shell can be several times too narrow.", "r²SCAN+rVV10 can choose the wrong magnetic order, or give one to a crystal that really has none."], "caution": "Some of these results are doubtful; see the notes after them.", "structure": {"cell": {"a": 6.159, "b": 6.675, "c": 12.06, "alpha": 84.2, "beta": 89.96, "gamma": 66.97}, "sites": [["Mn", "1a", 0, 0, 0], ["C", "2i", 0.281, 0.189, 0.6988], ["C", "2i", 0.3907, 0.7367, 0.5571], ["C", "2i", 0.432, 0.2476, 0.5165], ["C", "2i", 0.4625, 0.2058, 0.628], ["O", "2i", 0.0245, 0.7168, 0.9176], ["O", "2i", 0.3525, 0.3903, 0.1187], ["O", "2i", 0.373, 0.8023, 0.045], ["N", "2i", 0.0428, 0.8209, 0.244], ["N", "2i", 0.0642, 0.728, 0.6221], ["N", "2i", 0.0637, 0.2115, 0.6649], ["N", "2i", 0.1032, 0.1384, 0.8425], ["N", "2i", 0.1722, 0.7541, 0.5293], ["N", "2i", 0.2127, 0.6957, 0.7045], ["N", "2i", 0.3082, 0.1434, 0.8098], ["N", "2i", 0.4168, 0.6997, 0.6682], ["H", "2i", 0.0988, 0.7018, 0.8451], ["H", "2i", 0.107, 0.3303, 0.0899], ["H", "2i", 0.0826, 0.7697, 0.4504], ["H", "2i", 0.2673, 0.2718, 0.4738], ["H", "2i", 0.334, 0.5422, 0.0997], ["H", "2i", 0.4083, 0.3531, 0.1972], ["H", "2i", 0.3725, 0.8196, 0.3288], ["H", "2i", 0.4754, 0.8358, 0.0972], ["H", "2i", 0.4707, 0.744, 0.9813]], "relaxed_in": "r²SCAN+rVV10", "starting_structure": "a measured one from the Crystallography Open Database"}, "values": {"curie_temperature_K": null, "mean_field_temperature_K": null, "curie_weiss_temperature_K": -0.39, "model_keeps_the_order": false, "magnon_bandwidth_meV": null, "mean_spins_with_what_they_induce_μB": {"Mn": 5.0}, "chief_couplings": [{"pair": "Mn–Mn", "distance_Å": 6.16, "neighbours": 2, "J_meV": -0.04}, {"pair": "Mn–Mn", "distance_Å": 6.67, "neighbours": 2, "J_meV": 0.0}, {"pair": "Mn–Mn", "distance_Å": 7.09, "neighbours": 2, "J_meV": -0.01}]}, "ground_state": {"method": "r²SCAN+rVV10", "program": "dft", "energy_above_hull_meV_per_atom": 234, "magnetic_order": "ferromagnetic", "kind_of_order_is_decided_in_this_method": false}, "notes_on_the_results": {"notes": ["They are fitted to E = −Σ J e·e over pairs of unit vectors, so a positive J favours parallel spins. There are 4 couplings, out to 12.1 Å, which take in those of longer bonds. Of the couplings, 1 is too small to tell from none, and taken as none. The fit misses the energies by 0.00 meV per spin, where those energies span 0.10 meV per spin. One of the orders lies 0.10 meV per spin below the calculated order.", "All of one atom's couplings add up to: Mn −0.10 meV.", "Cooled in UppASD, the model ends in a spiral or canted state, 0.10 meV per spin below this order. In that state the Mn–Mn pairs at 6.16 Å that are parallel in this order have a mean cosine of −1.00, and the Mn–Mn pairs at 7.09 Å that are parallel in this order have a mean cosine of −1.00.", "In a classical Monte Carlo (UppASD) the cooled state orders at 0.11 K, against 0.34 K in mean field. Since that state isn't the collinear order that was calculated, neither of its temperatures is given as a value. In one direction its order has next to no stiffness, since its layers or chains are hardly coupled or since couplings cancel, and a lone layer or chain of such spins never quite orders. So the Monte Carlo's figure is only an estimate: the temperature at which the order spreads across the finite sample that was simulated, or across one of its layers. Whether and where the real crystal orders would depend on its anisotropy and on quantum fluctuations, which are left out.", "The remaining notes are on the crystal's structure and ground state.", "Its volume ends 6% smaller than in the measured structure from which it began. The calculation leaves out thermal and zero-point expansion.", "The magnetic order is undecided, since the lowest states are too close to rank with confidence."]}, "run_times": {"this_property": ["r²SCAN+rVV10 single point, 14 runs (98 atoms, spin-polarised): from 10 s to 40 s (both of those: 12 k-points) on 16 vCPUs, summing to 5.1 min.", "UppASD, classical Heisenberg Monte Carlo temperature scan with the model's ground state (1 spin and 3 couplings per cell, supercells of some thousands of spins): 35 s on 16 vCPUs (Intel Xeon).", "Together these used 91 vCPU-minutes."]}}